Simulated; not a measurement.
{"property": "core-level binding energies and their shifts (XPS)", "surface": "hydroxylated α-Al₂O₃(0001), with 15.3 bridging OH per nm²", "species": "BBr3 (boron tribromide), adsorbed whole. Its B is bonded to 1 O of the surface. It accepts 5 hydrogen bonds. Within the slab 1 Al–O bond opened.", "structure_from": "r²SCAN+rVV10 in our DFT code relaxed it, after a search with a learned potential. It's the lowest structure found in which the adsorbate stays whole, and its reactions, which may lead lower, weren't searched for. In that functional it lies at -1.60 eV from the clean slab and the free adsorbate.", "series": ["Core levels after adsorption of compounds of B on hydroxylated α-Al₂O₃(0001), with 15.3 bridging OH per nm², changing the ligands", "Core levels after adsorption of the compounds MBr3 on hydroxylated α-Al₂O₃(0001), with 15.3 bridging OH per nm², changing the central atom M", "Core levels after adsorption of BBr3 on the metals, nitrides and oxides that meet in selective deposition, changing the surface"], "slab": "The slab was cut from the bulk crystal, with 4 Al–O₃–Al layers, of which the lowest is held. Each outer Al was replaced by three H. Its back is bare and relaxed. Here its cell has 49 Al, 84 O, 21 H, B and 3 Br in all, on 1.37 nm², which makes 0.73 of the added species per nm².", "definition": "A binding energy is the energy that takes one electron out of that atom's core shell, with the other electrons relaxed and the nuclei held, as in the main line of an X-ray photoelectron spectrum (XPS). It counts from the clean face's vacuum level, with the substrate's own lines held where they are on the clean face, as spectra are aligned in practice. A measured spectrum counts from the sample's Fermi level, and so lies several eV lower, so it's the distances between the lines here, the substrate's included, that compare with one. A shift is this line less the other, so that a positive one is a higher binding energy. Its initial-state part is the change in the depth of the shell's Kohn–Sham level without a hole, and its final-state part is the rest, which is negative where the hole is better screened. Satellites, multiplets and vibrations are left out.", "method": "Plane-wave PAW DFT in VASP 6.6.1, in r²SCAN, HSE06 and PBEsol, all on that one structure, with a cutoff of 450 eV, real-space projectors, Gaussian smearing of 0.05 eV, the Γ point, and the Coulomb kernel cut off across the vacuum. The PAW files are Al_GW, O, H, B and Br_GW. Each energy is the difference of two self-consistent total energies, with and without the hole (ΔSCF). The hole is spherical and has no spin, and the rest of the core is frozen. The runs have no spin. The electron leaves the slab. Our own classical correction turns the thin slab, with a hole in every cell, into a thick solid with one hole. It treats the hole as a charge in a layered dielectric (after Komsa and Pasquarello, Phys. Rev. Lett. 110, 095505, 2013), whose permittivity is the slab's own answer to a field in r²SCAN. With a hole the bands' fillings are held, with few or no empty bands, so VASP's warnings of too few bands and of their order are expected. The energy is minimised until a step gains under 3 meV, or for at most 16 steps (twice, if those still gain over 30), in PBEsol from the ground state's orbitals, and then in each other functional from the last one's. That aims at the state which grows out of the ground state, though where the hole pulls an empty level down, electrons can drift into it. Charges are Bader's, from critic2, and count the hole's own. They're only a rough guide to a shift, since a hole makes its atom's basin swell, and the border between two atoms of one element moves easily. So a species' gain of Bader electrons overstates what the hole draws from the slab, most of all where its atom is bonded to the surface. A bond here is a distance within about 0.4 Å of the sum of two covalent radii.", "scale": "The calculation gives only differences, so each functional is made to match one measured line of each element, which no shift depends on: B 1s at 199.98 eV in BCl3 gas (as given by Beach, 1985); Br 3d5/2 at 77.36 eV in HBr gas (as given by Beach, 1985); O 1s at 539.9 eV in H2O gas (as given by Ozaki et al., 2016); Al 2p3/2 at 72.7 eV from the Fermi level in aluminium (as given by Preobrajenski et al., 2021), with HSE06 made to match r²SCAN on AlCl3 gas instead. ", "known_errors": "Our lab check was on OH, water and small molecules on oxides, half of them on TiO₂. r²SCAN missed 14 measured shifts between two lines of one element in one sample by 0.30 eV on average, or 11% of their mean size (HSE06 by 0.31 eV and PBEsol by 0.29 eV), and by 1.1 at most, and had the right sign in 14 of the 14 of 0.2 eV or more. It missed 4 distances between lines of unlike elements by 0.34 eV on average, or 0.16% (HSE06 by 0.26 eV and PBEsol by 0.53 eV), and by 0.5 at most. That met our own marks. It had no case like this one, with such a species on this sort of substrate, so these values' errors may be larger. The scale of Al is set in a metallic crystal, and carries over to other materials less well. On such scales r²SCAN's binding energies of gases were off from measurements by -0.1 to +0.1 eV for Sn, -1.2 to -0.3 eV for Ti, -1.1 to -0.3 eV for Cr, +0.3 to +0.4 eV for Fe and +0.2 to +0.9 eV for Co (at most 0.3%), and no other element was tested. A distance between such a line and another element's has that error too, and shifts between like compounds should be surer. On the molecules by which we chose the PAW files, r²SCAN's shifts differed on average from those of all-electron PySCF, whose whole core relaxes, by 0.10 eV for B (3%; 5 molecules; 0.12 eV in the final-state part alone), 0.08 eV for Br (3%; 4 molecules; 0.01 eV in the final-state part alone), 0.03 eV for O (2%; 8 molecules; 0.05 eV in the final-state part alone) and 0.15 eV for Al (6%; 6 molecules; 0.09 eV in the final-state part alone). In tests on a few insulators and semiconductors, a line moved by 0.03 eV on average and 0.16 at most with the holes twice as far apart, at the same coverage (21 holes, in PBEsol); by 0.03 eV on average and 0.10 at most with a thicker slab (9 holes, in PBEsol); by 0.01 eV on average and 0.08 at most with a finer k-mesh (15 holes, in PBEsol); by 0.03 eV on average and 0.13 at most with a cutoff of 600 eV and exact projectors (9 holes, in r²SCAN). Between our thin slabs of one compound, the distance of the substrate's own lines from each other varies by up to about 0.4 eV (0.7 in SrTiO₃). No shift of a surface species from a free molecule was checked against measurements, and such a one also has the error of the face's vacuum level. The lines are for this coverage, and include the field of the species in the other cells. In three PBEsol tests outside metals, a quarter of the coverage moved a line by 0.14 to 0.37 eV, or 14 to 27% of the species' change to the vacuum level. A line also depends on its structure: bonds 0.02 Å shorter moved one molecule's Hf 4f by 0.22 eV.", "substrate": {"about": "Its own lines are of a hole on one atom near the clean slab's middle, which is only 4 Å under its outermost atoms, moved by their initial-state shifts to the mean of that element's atoms there.", "binding_energy_eV": {"Al 2p3/2": {"r²SCAN": 77.52, "HSE06": 77.42, "PBEsol": 77.28}, "O 1s": {"r²SCAN": 534.24, "HSE06": 534.16, "PBEsol": 534.34}}, "standard_deviation_of_those_atoms'_levels_in_r²SCAN_eV": {"Al": 0.13, "O": 0.04}, "electronic_permittivity_in_the_slab's_middle_in_r²SCAN": 3.1, "change_of_the_vacuum_level_from_the_clean_face's_in_r²SCAN_eV": 1.32}, "lines": [{"line": "B 1s", "atom": "B1", "which_is": "B in BBr3, bonded to 3 Br, and to O of the surface", "atoms_like_it_with_itself": 1, "bond_lengths_ang": {"Br": [2.05, 2.06, 2.07], "surface O": [1.45]}, "height_over_the_clean_face's_outermost_heavy_atom_ang": 2.0, "binding_energy_eV": {"r²SCAN": 196.95, "HSE06": 196.86, "PBEsol": 197.01}, "shifts": [{"from": "free BBr3's B bonded to 3 Br", "eV": {"r²SCAN": -2.33, "HSE06": -2.44, "PBEsol": -2.32}, "initial-state_part_in_r²SCAN_eV": -1.44, "final-state_part_in_r²SCAN_eV": -0.89}], "in_r²SCAN": {"bader_charge_without_and_with_the_hole_e": [1.81, 0.62], "species'_gain_of_bader_electrons_with_the_hole": 0.43, "correction_for_the_hole's_images_already_included_eV": 2.52}}, {"line": "Br 3d5/2", "atom": "Br2", "which_is": "Br in BBr3, bonded to B", "atoms_like_it_with_itself": 3, "bond_lengths_ang": {"B": [2.06]}, "hydrogen_bonds": ["accepted from O, 2.43 Å from the H", "accepted from O, 2.44 Å from the H"], "height_over_the_clean_face's_outermost_heavy_atom_ang": 2.8, "binding_energy_eV": {"r²SCAN": 73.54, "HSE06": 73.51, "PBEsol": 73.6}, "shifts": [{"from": "free BBr3's Br bonded to B", "eV": {"r²SCAN": -3.18, "HSE06": -3.21, "PBEsol": -3.1}, "initial-state_part_in_r²SCAN_eV": -2.13, "final-state_part_in_r²SCAN_eV": -1.05}], "in_r²SCAN": {"bader_charge_without_and_with_the_hole_e": [-0.58, 0.09], "species'_gain_of_bader_electrons_with_the_hole": 0.14, "range_of_the_like_atoms'_initial-state_shifts_from_this_one_eV": [-0.04, 0.16], "correction_for_the_hole's_images_already_included_eV": 2.53}}, {"line": "O 1s", "atom": "O3", "which_is": "surface O bonded to H and Al, and to B of the species", "atoms_like_it_with_itself": 1, "bond_lengths_ang": {"H": [1.01], "Al": [2.07], "species B": [1.45]}, "hydrogen_bonds": ["donated to O, 1.69 Å from the H"], "height_over_the_clean_face's_outermost_heavy_atom_ang": 0.6, "binding_energy_eV": {"r²SCAN": 536.9, "HSE06": 536.83, "PBEsol": 536.85}, "shifts": [{"from": "the substrate's own line", "eV": {"r²SCAN": 2.66, "HSE06": 2.67, "PBEsol": 2.51}, "initial-state_part_in_r²SCAN_eV": 2.31, "final-state_part_in_r²SCAN_eV": 0.35}], "in_r²SCAN": {"bader_charge_without_and_with_the_hole_e": [-1.55, -0.95], "correction_for_the_hole's_images_already_included_eV": 2.36}}, {"line": "Al 2p3/2", "atom": "Al4", "which_is": "surface Al bonded to 5 O", "atoms_like_it_with_itself": 1, "bond_lengths_ang": {"O": [1.79, 1.85, 1.85, 1.86, 1.89]}, "height_over_the_clean_face's_outermost_heavy_atom_ang": -1.4, "binding_energy_eV": {"r²SCAN": 77.97, "HSE06": 77.89, "PBEsol": 77.73}, "shifts": [{"from": "the substrate's own line", "eV": {"r²SCAN": 0.45, "HSE06": 0.47, "PBEsol": 0.45}, "initial-state_part_in_r²SCAN_eV": 0.29, "final-state_part_in_r²SCAN_eV": 0.16}], "in_r²SCAN": {"bader_charge_without_and_with_the_hole_e": [2.5, 2.96], "correction_for_the_hole's_images_already_included_eV": 2.15}}], "agreement_of_the_functionals": {"shifts_whose_sign_they_agree_on": 4, "shifts_whose_sign_they_disagree_on": 0, "their_mean_span": "0.11 eV, or 5% of the shifts' mean size"}, "clean_face's_top_atoms'_binding_energies_in_r²SCAN_eV": ["O bonded to H and 2 Al, 0.0 Å deep: 535.89", "Al bonded to 6 O, 0.9 Å deep: 77.47", "Al bonded to 6 O, 1.2 Å deep: 77.80", "O bonded to 4 Al, 2.2 Å deep: 534.48"], "structure": {"about": "In Å, with z along the outward normal. The atoms with lines are numbered, and the rest of the species and the slab's nearest atoms follow.", "cell_ang": [[12.576, 0.0, 0.0], [-6.288, 10.891, 0.0], [0.0, 0.0, 20.0]], "atoms": ["B1 0.00 0.00 0.00", "Br2 0.45 -1.84 0.81", "O3 0.05 0.04 -1.45", "Al4 -1.80 0.71 -3.38", "Br -1.85 0.50 0.77", "Br 1.31 1.33 0.83", "H 0.89 0.54 -1.71", "O -3.32 1.13 -4.22", "O -0.52 1.79 -4.17", "O -1.25 -0.89 -4.10", "O -1.86 2.06 -2.09", "O -2.82 -0.29 -2.14", "Al 0.13 -1.45 -2.89", "H -2.69 -0.07 -1.20", "H -1.81 1.86 -1.15", "H -0.72 -2.73 -1.13", "H 1.85 -1.89 -1.17", "H 0.97 2.79 -1.16", "O 2.55 0.58 -2.03", "O 1.69 -1.92 -2.12", "H 2.87 0.36 -1.15", "Al -4.42 0.15 -2.91", "Al -0.77 3.26 -2.89", "O -1.03 -2.51 -2.02", "O 1.21 -0.43 -4.09", "O 0.77 2.81 -2.10", "H -4.07 2.33 -1.99", "O -2.17 3.72 -4.17", "Al -3.50 2.77 -5.04", "O -4.11 -1.28 -4.17"]}, "run_times": ["the ground state of a slab in VASP, in PBEsol and then r²SCAN and then HSE06, with its answer to a field (158 atoms): 1,342 s on 16 vCPUs (Intel Xeon).", "a core hole of a slab in VASP, in PBEsol and then r²SCAN and then HSE06, 4 runs (158 atoms): 813 to 1,060 s each on 16 vCPUs (AMD EPYC)."]}